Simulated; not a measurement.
{"formula": "BaSe", "space_group": "Fm-3m", "property": "the elastic constants, and the bulk, shear and Young's moduli, in HSE06", "method": {"name": "small strains in HSE06, starting from the crystal as relaxed in HSE06", "program": "dft", "run_in": "HSE06", "as_run": ["The DFT code strained the relaxed crystal in HSE06. Its stresses are corrected for a coarse k-mesh by runs of r²SCAN."], "in_general": "The crystal is relaxed in HSE06, with D3 dispersion if its ground state is in HSE06+D3 or has layers, chains or molecules, and strained slightly along each independent direction, in its magnetic order. Each cell's atoms are relaxed on a coarse k-mesh, and r²SCAN's change of stress on a fine one corrects for that, except in magnetic, correlated or nearly gapless insulators. The moduli are Hill's means at 0 K. The DFT code relaxes the crystal and each strained cell's atoms, and gives the stresses. Our own scripts combine them and fit the constants."}, "notes": ["The DFT code strained the relaxed crystal in HSE06. Its stresses are corrected for a coarse k-mesh by runs of r²SCAN."], "values": {"bulk_modulus_in_HSE06_in_GPa": 38, "shear_modulus_in_HSE06_in_GPa": 23, "Young's_modulus_in_HSE06_in_GPa": 57}, "structure": {"cell": {"a": 6.635}, "sites": [["Ba", "4a", 0, 0, 0], ["Se", "4b", 0.5, 0.5, 0.5]], "relaxed_in": "HSE06", "starting_structure": "a measured one from the Crystallography Open Database"}, "notes_on_the_results": {"notes": ["Elastic constants in GPa (atoms relaxed under strains of about 1%): C₁₁ = 85.3, C₁₂ = 14.5, C₄₄ = 16.7.", "A polycrystal, by Hill's mean: bulk modulus 38.1 GPa, shear modulus 22.6 GPa, Young's modulus 56.7 GPa, Poisson's ratio 0.25.", "Held at the hybrid's lattice and not its own, and with its atoms relaxed, r²SCAN gives a bulk modulus of 39.7 GPa and a shear modulus of 23.1 GPa."]}, "run_times": {"this_calculation": ["r²SCAN relaxation in a fixed cell for the elastic constants, 3 runs (2 atoms, 6×6×6 k-mesh, 1 step): 2 to 3 s each on 4 vCPUs (Intel Xeon), summing to 8 s.", "HSE06 relaxation in a fixed cell for the elastic constants, 2 runs (2 atoms, 4×4×4 k-mesh, 1 step): 5 to 24 s each on 16 vCPUs (Intel Xeon).", "r²SCAN single point for the elastic constants, 4 runs (2 atoms): from 1 s (4×4×4 k-mesh) to 6 s (6×6×6 k-mesh) on 4 vCPUs (Intel Xeon), summing to 10 s.", "Together these used 8.9 vCPU-minutes."]}}